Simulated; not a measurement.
{"formula": "La5Au3", "space_group": "C2/m", "property": "electric field gradients and quadrupole couplings", "method": {"name": "r²SCAN", "program": "dft", "known_error": "These runs use the DFT code's usual PAW data, as the ground state did."}, "notes": ["The gradients are for atoms at rest. Vzz is the tensor's principal value of largest size. A coupling is the size of eQVzz/h, for the isotope's tabulated quadrupole moment Q (Stone, IAEA, INDC(NDS)-0833, 2021). A site's number counts its element's sites in the structure's order.", "Spin–orbit coupling is left out, which can move the gradients at and beside Au. In our tests it moved some heavy elements' by next to nothing, and Bi's in Bi₂Se₃ by over half.", "The gradients are those of the magnetic state, whose order, uneven filling of the orbitals or slight distortion can give a site a gradient or an asymmetry that the structure's symmetry forbids. Where it makes a site's atoms differ, the largest is given. An NQR line leaves out the hyperfine field of that order, which would split it."], "caution": "Some of these results are doubtful; see the notes after them.", "values": {"sites": {"La1": {"Vzz_1e21_V_per_m2": 8.8, "asymmetry": 0.79, "isotope": "139La", "quadrupole_coupling_size_MHz": 43.8, "highest_NQR_line_MHz": 8.77}, "La2": {"Vzz_1e21_V_per_m2": -8.0, "asymmetry": 0.52, "isotope": "139La", "quadrupole_coupling_size_MHz": 39.8, "highest_NQR_line_MHz": 8.29}, "La3": {"Vzz_1e21_V_per_m2": 10.0, "asymmetry": 0.72, "isotope": "139La", "quadrupole_coupling_size_MHz": 49.9, "highest_NQR_line_MHz": 10.1}, "Au1": {"Vzz_1e21_V_per_m2": 18.2, "asymmetry": 0.31, "Vzz_axis": "at 70° to its shortest bond (to La)", "isotope": "197Au", "quadrupole_coupling_size_MHz": 241, "highest_NQR_line_MHz": 123}, "Au2": {"Vzz_1e21_V_per_m2": -8.1, "asymmetry": 0.29, "Vzz_axis": "at 65° to its shortest bond (to La)", "isotope": "197Au", "quadrupole_coupling_size_MHz": 107, "highest_NQR_line_MHz": 54.3}, "Au3": {"Vzz_1e21_V_per_m2": 13.1, "asymmetry": 0.37, "Vzz_axis": "towards a neighbouring La", "isotope": "197Au", "quadrupole_coupling_size_MHz": 173, "highest_NQR_line_MHz": 88.5}}}, "structure": {"cell": {"a": 6.775, "b": 17.295, "c": 8.485, "beta": 104.08}, "sites": [["La", "4i", 0.2484, 0, 0.4658], ["La", "8j", 0.1591, 0.3105, 0.6982], ["La", "8j", 0.2114, 0.1046, 0.8693], ["Au", "4g", 0, 0.2497, 0], ["Au", "4h", 0, 0.1571, 0.5], ["Au", "4i", 0.4064, 0, 0.1686]], "relaxed_in": "r²SCAN", "starting_structure": "a calculated one from the Alexandria database"}, "ground_state": {"method": "r²SCAN", "program": "dft", "energy_above_hull_meV_per_atom": 49, "magnetic_order": "ferromagnetic", "kind_of_order_is_decided_in_this_method": false}, "notes_on_the_results": {"notes": ["By Löwdin's projections in the DFT code, Au1's d orbitals hold 9.53 electrons, and dxy + dx²−y² − (dxz + dyz)/2 − dz² is −0.04, with z along the axis of Vzz; Au2's d orbitals hold 9.54 electrons, and dxy + dx²−y² − (dxz + dyz)/2 − dz² is −0.03, with z along the axis of Vzz; Au3's d orbitals hold 9.54 electrons, and dxy + dx²−y² − (dxz + dyz)/2 − dz² is +0.02, with z along the axis of Vzz. These counts move charge from anions to cations, so they compare only between sites with like neighbours, and to about 0.03 electron. A positive imbalance makes Vzz more positive, but uneven p orbitals, which aren't counted, often outweigh it.", "The gradient at Au1, Au2 and Au3 is less sure than the known error says. Those of linear gold(I) were 11 to 38% too small, and those of square-planar gold(III) up to 1.9 mm/s off, most of all where the measured one is near zero.", "At La1, La2 and La3, a coarser mesh of k-points may change the gradient by up to a quarter, or by 0.04 × 10²¹ V/m² where it is small.", "The remaining notes are on the crystal's structure and ground state.", "Another structure of this formula, one from Alexandria in space group P6_3/mcm, lies 8 meV per atom below the crystal.", "The magnetic order is undecided, since a rougher run with opposed spins, which are slight within the atomic spheres, ended near or below parallel spins and wasn't followed up. DFT often gives a metal weak moments that the real one lacks, so this one's may not be real."]}, "run_times": {"this_property": ["r²SCAN single point with electric field gradients (16 atoms, 450 k-points, spin-polarised): 6.0 min on 16 vCPUs (Intel Xeon).", "r²SCAN single point with electric field gradients on a coarser k-mesh as a check (16 atoms, 192 k-points, spin-polarised): 4.3 min on 16 vCPUs (Intel Xeon).", "r²SCAN single point, 2 runs (16 atoms, 192 k-points, spin-polarised): 3.2 to 5.1 min each on 16 vCPUs (Intel Xeon).", "Together these used 5.0 vCPU-hours."]}}